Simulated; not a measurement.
{"step": "Ir(MeCp)* + H* → Ir* + MeCpH*", "abbreviations": {"MeCpH": "1-methylcyclopentadiene, C6H8", "MeCp": "methylcyclopentadienyl, C6H7"}, "face": "Ir(211)", "about": "Part of a network of reactions for the thermal atomic layer deposition of Ir on itself. The slab was cut from the crystal at rev-vdW-DF2's lattice (a = 3.859 Å), and is 8.5 Å thick, with its lowest 50% of atoms held. It has (111) terraces three atoms wide, between (100) steps. In rev-vdW-DF2's tests of this slab with Cl, CO and an adatom, a finer k-mesh than the energies' moved an energy of adsorption by up to 0.008 eV (0.4%), a wider cell (where the site was the same) by 0.009 eV (0.5%), and more held layers by 0.02 eV (1.2%), where the percentages are of those energies' mean size.", "method": "Plane-wave PAW DFT in our DFT code. rev-vdW-DF2 made the structures and vibrations, from starts that learned potentials proposed, and r²SCAN+rVV10, optB88-vdW and RPBE are single points on those structures. optB88-vdW is close kin to rev-vdW-DF2, so their agreement shows little, and RPBE has no dispersion, so it binds large fragments too weakly. A star marks what is adsorbed. Each fragment is alone in its cell on a clean face, where a film that grows is crowded and rough. Energies are electronic, with no zero-point energy unless they say so. The slab is Ir72, with its lowest 36 atoms held, in a cell of 1.09 nm² by 25 Å, with a dipole correction. Its k-mesh is 2×2 shifted for structures and 3×3 shifted for energies, which are extrapolated from a Gaussian smearing of 0.2 eV. Each energy had a search for lower electronic states. rev-vdW-DF2's also tested for a magnet, and the other methods have spin only where it found one. Wavenumbers are with the slab held still, so by the reduced mass the stretch of a bond to one of its atoms is too low, by up to about half where that atom is much the lighter. Reactants and products are each at their lowest found, and apart, from runs that aren't among those timed here. Atoms count as bonded within 1.22 times the sum of their covalent radii plus 0.1 Å, and hollows of different stacking aren't told apart.", "search": "The learned potential PET-MAD began 64 scans, and refined the lowest. Another learned potential climbed from 32 copies of the lowest tops. DFT tried 2 of the lowest paths, and a lower one may exist. Moves between sites and conformers are taken to be faster than the step. One calculator jumped between all these structures, which is the likely cause of any warning on its trajectory's energy.", "known_errors": ["Against 15 barriers of small molecules on Ru, Rh, Ir and NiAl, derived from measurements (three are those of functionals that match molecular beams, one of them RPBE), the mean absolute error was 0.41 eV (46% of the mean size) in rev-vdW-DF2, 0.50 (55%) in r²SCAN+rVV10, 0.35 (39%) in optB88-vdW and 0.16 (18%) in RPBE. On average rev-vdW-DF2 put the 7 from the gas 0.56 eV (77%) too low, the 5 splittings on the surface 0.29 eV (31%) too low and the 3 recombinations 0.28 eV (22%) too high. In rev-vdW-DF2, 29 differences between them of over 0.2 eV (0.87 on average) were 58% off, and 86% had the right sign. So rev-vdW-DF2 missed our pass mark (0.2 eV and 25%, with differences under 50% off and 85% right in sign). RPBE met it. Trends between faces are barely tested. No measured case had a halogen, a precursor or a large ligand, or was on Mo or a silicide.", "In all 26 whole reactions that were checked against tabulated enthalpies (of metal halides, carbonyls and RuO₄), all four methods put the way from the gaseous precursor to the film too far uphill, by a mean 1.6 to 1.9 eV a molecule (47% to 57% of the mean size). Their spread doesn't show this error, and how it's shared among the steps is unknown.", "A random 162 steps were searched again on PET-MAD alone, about three times as hard and from another seed. In rev-vdW-DF2 its top was over 0.1 eV lower (about 14% of a typical barrier) in 24, and that much higher in 11. Only 10 of the lower ones were converged saddles that lead to the products, and those were at most 0.5 eV lower.", "As a test of the program alone, VASP made r²SCAN+rVV10 single points on the same structures for 1099 steps of smaller fragments without spin. Its barriers differed from our DFT code's by a mean 0.004 eV (0.6% of their mean size), and by at most 0.03."], "outcome": "The top is a saddle that was converged on DFT's forces, with a negative curvature along its mode. DFT relaxations from its two sides gave the structures before and after it. Those could stop at 0.05 eV/Å, so either may be a shelf and no true minimum. It's the highest point of a path of several stages, not all of which DFT followed.", "top_above_the_reactants_eV": {"rev-vdW-DF2": 1.56, "r²SCAN+rVV10": 1.8, "optB88-vdW": 1.47, "RPBE": 1.72, "range": "0.33 eV, 20% of their mean size (0.33 eV without RPBE)"}, "reaction_energy_eV": {"rev-vdW-DF2": 0.28, "r²SCAN+rVV10": 0.38, "optB88-vdW": 0.25, "RPBE": 0.42, "range": "0.17 eV, 51% of their mean size (0.13 eV without RPBE)", "signs": "agree"}, "rates": {"about": "By transition-state theory, at kT/h over the highest in free energy of the top and the two sides, with no tunnelling, diffusion or count of equivalent paths. Where two fragments meet, a constant is per site, and is to be multiplied by both coverages. The adsorbate's atoms vibrate harmonically on a rigid slab, with imaginary modes and those under 50 cm⁻¹ raised to that, which understates the entropy of what is loosely bound.", "°C": [200, 300, 400], "forward": {"rev-vdW-DF2_zero_point_change_to_the_top_eV": 0.1, "rev-vdW-DF2_prefactor_over_the_top_at_300_°C_per_s": "3.7e+11", "log10_rate_constant_per_s": {"rev-vdW-DF2": [-6.0, -3.0, -0.9], "r²SCAN+rVV10": [-8.6, -5.1, -2.7], "optB88-vdW": [-5.0, -2.2, -0.2], "RPBE": [-7.7, -4.4, -2.0], "range": [3.6, 2.9, 2.5], "range_without_RPBE": [3.6, 2.9, 2.5]}}, "backward": {"rev-vdW-DF2_zero_point_change_to_the_top_eV": -0.01, "rev-vdW-DF2_prefactor_over_the_top_at_300_°C_per_s": "3.4e+12", "log10_rate_constant_per_s": {"rev-vdW-DF2": [-1.0, 1.4, 3.0], "r²SCAN+rVV10": [-2.5, 0.2, 2.0], "optB88-vdW": [-0.3, 1.9, 3.5], "RPBE": [-1.2, 1.2, 2.9], "range": [2.2, 1.7, 1.5], "range_without_RPBE": [2.2, 1.7, 1.5]}}}, "in_rev-vdW-DF2": {"apart": {"Ir(MeCp)*": "Ir to 5 Ir", "H*": "H to 2 Ir", "Ir*": "Ir to 5 Ir", "MeCpH*": "C to 1 Ir (×4)"}, "along_the_path": {"before": {"eV_against_the_top_on_the_structures_mesh": -0.93, "parting_Ir1–C11_Å": 2.47, "forming_C13–H15_Å": 1.1, "bonded": "Ir to 5 Ir; C to 1 Ir (×4)"}, "top": {"eV_against_the_top_on_the_structures_mesh": 0.0, "parting_Ir1–C11_Å": 3.42, "forming_C13–H15_Å": 1.1, "bonded": "Ir to 4 Ir; C to 1 Ir (×4)"}, "after": {"eV_against_the_top_on_the_structures_mesh": -0.06, "parting_Ir1–C11_Å": 3.75, "forming_C13–H15_Å": 1.1, "bonded": "Ir to 4 Ir; C to 1 Ir (×4)"}}, "at_the_top": {"bonds_to_the_slab_Å": {"Ir1–Ir(s)": [2.43, 2.6, 2.63, 2.93], "C6–Ir(s)": [2.17], "C7–Ir(s)": [2.16], "C9–Ir(s)": [2.2], "C11–Ir(s)": [2.16]}, "own_bonds_Å": {"C2–C6": 1.5, "C6–C7": 1.45, "C7–C9": 1.49, "C9–C11": 1.44, "C6–C13": 1.53, "C11–C13": 1.52}, "bader_charge_e": -0.13, "bader_charges_e": {"Ir1": -0.09, "C2": 0.03, "C6": -0.07, "C7": -0.1, "C9": -0.09, "C11": -0.1, "C13": 0.04}, "work_function_eV": {"clean": 5.53, "with_it": 4.55}, "d_band_centre_of_the_bonded_atoms_when_clean_eV": -2.08, "largest_move_of_a_slab_atom_Å": 0.2, "wavenumbers_cm-1": "43i 72 83 105 127 160 204 230 271 324 372 410 455 578 596 734 791 816 837 891 894 926 949 971 1006 1042 1116 1131 1197 1238 1282 1316 1349 1375 1398 1401 1426 2863 2866 2922 2934 2986 3041 3075 3093", "structure_Å": "Ir1 0.00 0.00 0.83; C2 4.12 -4.97 2.61; H3 4.28 -6.06 2.45; H4 4.95 -4.43 2.14; H5 4.16 -4.79 3.70; C6 2.79 -4.52 2.06; C7 1.58 -5.31 2.09; H8 1.52 -6.34 2.46; C9 0.41 -4.40 2.11; H10 -0.57 -4.72 2.47; C11 0.89 -3.05 2.12; H12 0.31 -2.24 2.58; C13 2.40 -3.06 2.26; H14 2.67 -2.76 3.30; H15 2.93 -2.36 1.59; Ir(s) -0.48 0.02 -1.55; Ir(s) -0.11 2.52 -0.66; Ir(s) 2.02 0.84 -0.64; Ir(s) -1.85 -1.64 0.03; Ir(s) 2.33 -5.23 0.07; Ir(s) 0.20 -3.48 0.12"}}, "run_times": ["a search for a fragment's poses with the learned potential PET-MAD (86 atoms): 836 s on 16 vCPUs (Intel Xeon).", "a search for a step's saddles with the learned potential PET-MAD (87 atoms): 3,743 s on 16 vCPUs (AMD EPYC).", "rev-vdW-DF2 search for a saddle and its ends in our DFT code, with the learned potential PET-MAD choosing the steps (87 atoms): 1,564 s on 16 vCPUs (AMD EPYC).", "rev-vdW-DF2 relaxation of a slab in our DFT code (72 atoms): 37 s on 16 vCPUs (AMD EPYC).", "rev-vdW-DF2 single point on a slab in our DFT code, with a search for lower electronic states, 3 runs (72 to 87 atoms): 23 to 524 s each on 16 vCPUs (AMD EPYC, Intel Xeon).", "r²SCAN+rVV10 single point on a slab in our DFT code, with a search for lower electronic states, 2 runs (72 to 87 atoms): 120 to 588 s each on 16 vCPUs (AMD EPYC, Intel Xeon).", "optB88-vdW single point on a slab in our DFT code, with a search for lower electronic states, 2 runs (72 to 87 atoms): 48 to 97 s each on 16 vCPUs (AMD EPYC, Intel Xeon).", "RPBE single point on a slab in our DFT code, with a search for lower electronic states, 2 runs (72 to 87 atoms): 37 to 59 s each on 16 vCPUs (AMD EPYC).", "searches for saddles and their ends with a learned potential, and not DFT (87 atoms): 24 s on one shared H100.", "rev-vdW-DF2 force constants of an adsorbate by finite differences in our DFT code, 3 runs (87 atoms): 1,029 to 2,189 s each on 16 vCPUs (Intel Xeon)."]}